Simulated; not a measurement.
{"formula": "Nd3Ga3Ge2O10S3", "space_group": "P-62c", "property": "the gap and the moments in HISS, a hybrid with two range separations", "method": {"name": "a middle-range hybrid, starting from the crystal as relaxed in r²SCAN", "program": "dft", "run_in": "HISS", "in_general": "HISS has exact exchange only at middle range (Lucero et al., 2012). Spin–orbit coupling and zero-point motion are left out. Allowing for those, in our tests it usually beat HSE06 in main-group semiconductors above 1.5 eV (tetrahedral ones mostly within 0.3), copper and silver halides, and wide-gap ionic crystals, though there it stays too narrow. Narrower gaps were too wide, and transition-metal oxides' by up to 3 eV. The DFT code gives the levels and the moments, and our own scripts find the band edges among them.", "caveats": ["The 4f electrons of Nd are held in the core, so these bands lack their levels, some of which may really lie inside a gap.", "The authors of HISS fitted its three parameters partly to the band gaps of a small set of solids, and this crystal may have been among them.", "The starting structure is from Yan et al., Dalton Transactions, 2025, doi:10.1039/d5dt01100k, with one misprinted coordinate corrected.", "Our PAW files hold the 4f electrons of Nd in the core, as those of a trivalent ion, so its 4f moments and levels are left out unless a method treats that shell by name."]}, "notes": ["The DFT code calculated the crystal as relaxed in r²SCAN, with no atom moved, in HISS, which has exact exchange only at middle range, on PBE: at most 36%, where two electrons are 0.8 Å apart, and none where they meet or are far apart.", "The 4f electrons of Nd are held in the core, so these bands lack their levels, some of which may really lie inside a gap."], "values": {"band_gap_by_HISS_in_eV": 5.31, "excess_of_the_least_direct_gap_over_the_band_gap_by_HISS_in_eV": null}, "structure": {"cell": {"a": 10.06, "c": 7.357}, "sites": [["Nd", "6h", 0.0305, 0.3857, 0.25], ["Ga", "6g", 0.8096, 0, 0], ["Ge", "4f", "1/3", "2/3", 0.0065], ["O", "2c", "1/3", "2/3", 0.25], ["O", "6g", 0.1778, 0, 0], ["O", "12i", 0.159, 0.5034, 0.5371], ["S", "6h", 0.0203, 0.6917, 0.25]], "relaxed_in": "r²SCAN", "starting_structure": "a measured one, from a paper's table"}, "notes_on_the_results": {"notes": ["Band gap (HISS): 5.31 eV. Whether it is direct is left open, since the calculated cell is nearly 2 copies of a smaller one, whose bands it folds together. r²SCAN's own gap is 3.77 eV."]}, "run_times": {"this_calculation": ["HISS single point with band energies (42 atoms, 12 k-points, bands at 4 k-points): 15 min on 16 vCPUs (AMD EPYC)."]}}